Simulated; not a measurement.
{"property": "core-level binding energies and their shifts (XPS)", "surface": "bare Ru(0001)", "species": "What this step leaves on the surface.", "notation": "A star marks what is bound to the surface.", "molecules": ["SiH₂Cl₂, dichlorosilane (DCS)"], "structure_from": "r²SCAN+rVV10 in our DFT code relaxed it, after a search with a learned potential. Nothing here shows that the step occurs, and the product may have lower forms.", "series": ["Core levels after a step on several surfaces: first SiH₂Cl₂ dissociates at its bond to Cl; and in this step the fragment gives Cl to the face, changing the surface", "Core levels after a step on bare Ru(0001): SiH₂Cl₂ loses one Cl after another, the first as it arrives from the gas, changing the number of ligands already lost"], "slab": "The slab was cut from the bulk crystal, with 4 atomic layers. The lowest 2 are held at the bulk's places. Here its cell has 64 Ru, Si, 2 H and 2 Cl in all, on 1.01 nm², which makes 0.99 of the added species per nm².", "definition": "A binding energy is the energy that takes one electron out of that atom's core shell, with the other electrons relaxed and the nuclei held, as in the main line of an X-ray photoelectron spectrum (XPS). It counts from the Fermi level. For a shift from a gas, the clean face's work function is added. A shift is this line less the other, so that a positive one is a higher binding energy. Its initial-state part is the change in the depth of the shell's Kohn–Sham level without a hole, and its final-state part is the rest, which is negative where the hole is better screened. Satellites, multiplets and vibrations are left out.", "method": "Plane-wave PAW DFT in VASP 6.6.1, in r²SCAN, RPBE and PBEsol, all on that one structure, with a cutoff of 450 eV, real-space projectors, Gaussian smearing of 0.15 eV, a shifted 3×3 mesh, and the Coulomb kernel cut off across the vacuum. The PAW files are Ru, Si_GW, H and Cl_GW. Each energy is the difference of two self-consistent total energies, with and without the hole (ΔSCF). The hole is spherical and has no spin, and the rest of the core is frozen. The runs have no spin. The electron goes to the Fermi level. Our own classical correction, for a charge and its mirror image with the calculated dipole, takes out the repulsion of the hole's periodic images. Charges are Bader's, from critic2, and count the hole's own. They're only a rough guide to a shift, since a hole makes its atom's basin swell, and the border between two atoms of one element moves easily. So a species' gain of Bader electrons overstates what the hole draws from the slab, most of all where its atom is bonded to the surface. A bond here is a distance within about 0.4 Å of the sum of two covalent radii. For H that is 0.3 Å, so a line's fragment may be named without an H that bridges to the surface.", "scale": "The calculation gives only differences, so each functional is made to match one measured line of each element, which no shift depends on: Si 2p3/2 at 107.1 eV in SiH4 gas (our estimate from the 107.3 eV that Ozaki et al., 2016 give for Si 2p, which we take for the doublet's centre); Cl 2p3/2 at 207.39 eV in HCl gas (as given by Beach, 1985); Ru 3d5/2 at 280 eV from the Fermi level in ruthenium (as given by the X-Ray Data Booklet).", "known_errors": "Our lab check was on faces of metals, clean and with atoms or small molecules. r²SCAN missed 19 measured shifts of the substrate's own top atoms by 0.07 eV on average, or 20% of their mean size (RPBE by 0.06 eV and PBEsol by 0.06 eV), and by 0.1 at most, and had the right sign in 15 of the 15 of 0.2 eV or more. It missed 34 binding energies by 0.20 eV on average, or 0.05% (RPBE by 0.26 eV and PBEsol by 0.27 eV), and by 0.7 at most. In a change of those from one species or surface to another it missed by 0.29 eV, or 23% of the changes' mean size. That met our own marks. It had no case like this one, with such a species on this sort of substrate, so these values' errors may be larger. On the molecules by which we chose the PAW files, r²SCAN's shifts differed on average from those of all-electron PySCF, whose whole core relaxes, by 0.18 eV for Si (7%; 6 molecules; 0.11 eV in the final-state part alone), 0.09 eV for Cl (3%; 7 molecules; 0.03 eV in the final-state part alone) and 0.34 eV for Ru (5%; 3 molecules; 0.07 eV in the final-state part alone). In tests on Al, Cu or Ru, a line moved by 0.02 eV on average and 0.07 at most with the holes twice as far apart, at the same coverage (6 holes, in PBEsol); by 0.01 eV on average and 0.02 at most with a finer k-mesh (6 holes, in PBEsol); by 0.04 eV on average and 0.14 at most with a cutoff of 600 eV and exact projectors (6 holes, in r²SCAN). At the top of a tall species the holes' distance moved one by 0.11 eV. No thicker slab of a metal was tested. No shift of a surface species from a free molecule was checked against measurements, and such a one also has the error of the face's vacuum level. The lines are for this coverage, and include the field of the species in the other cells. In three PBEsol tests outside metals, a quarter of the coverage moved a line by 0.14 to 0.37 eV, or 14 to 27% of the species' change to the vacuum level. A line also depends on its structure: bonds 0.02 Å shorter moved one molecule's Hf 4f by 0.22 eV.", "not_calculated": "The lines of 1 further sort of atom in or beside the species.", "substrate": {"about": "Its own lines are of a hole in a supercell of 96 atoms of the bulk crystal, at the slab's calculated lattice. The scales' crystals have lattices of their own, so even a pure metal's line can differ a little from the one that sets its scale.", "binding_energy_eV": {"Ru 3d5/2": {"r²SCAN": 279.99, "RPBE": 280.0, "PBEsol": 279.99}}, "clean_face's_work_function_eV": {"r²SCAN": 5.05, "RPBE": 4.87, "PBEsol": 5.17}, "work_function_with_the_species_in_r²SCAN_eV": 4.98}, "lines": [{"line": "Si 2p3/2", "atom": "Si1", "which_is": "Si, bonded to 3 Ru of the surface", "atoms_like_it_with_itself": 1, "bond_lengths_ang": {"surface Ru": [2.33, 2.34, 2.35]}, "height_over_the_clean_face's_outermost_heavy_atom_ang": 1.7, "binding_energy_eV": {"r²SCAN": 98.37, "RPBE": 98.47, "PBEsol": 98.65}, "shifts": [{"from": "free SiH2Cl2's Si bonded to 2 H and 2 Cl", "eV": {"r²SCAN": -5.43, "RPBE": -5.35, "PBEsol": -4.91}, "initial-state_part_in_r²SCAN_eV": -1.31, "final-state_part_in_r²SCAN_eV": -4.12}], "in_r²SCAN": {"bader_charge_without_and_with_the_hole_e": [0.56, -0.15], "species'_gain_of_bader_electrons_with_the_hole": 1.7, "correction_for_the_hole's_images_already_included_eV": 0.0}}, {"line": "Cl 2p3/2", "atom": "Cl2", "which_is": "Cl, bonded to 3 Ru of the surface", "atoms_like_it_with_itself": 2, "bond_lengths_ang": {"surface Ru": [2.45, 2.47, 2.52]}, "height_over_the_clean_face's_outermost_heavy_atom_ang": 1.9, "binding_energy_eV": {"r²SCAN": 198.73, "RPBE": 198.81, "PBEsol": 198.88}, "shifts": [{"from": "free SiH2Cl2's Cl bonded to Si", "eV": {"r²SCAN": -2.67, "RPBE": -2.71, "PBEsol": -2.4}, "initial-state_part_in_r²SCAN_eV": 0.93, "final-state_part_in_r²SCAN_eV": -3.6}], "in_r²SCAN": {"bader_charge_without_and_with_the_hole_e": [-0.46, -0.02], "species'_gain_of_bader_electrons_with_the_hole": 0.63, "range_of_the_like_atoms'_initial-state_shifts_from_this_one_eV": [0.0, 0.07], "correction_for_the_hole's_images_already_included_eV": -0.01}}, {"line": "Ru 3d5/2", "atom": "Ru3", "which_is": "surface Ru bonded to H and 9 Ru, and to Cl of the species", "atoms_like_it_with_itself": 1, "bond_lengths_ang": {"H": [1.89], "Ru": "2.61 to 2.77", "species Cl": [2.52]}, "height_over_the_clean_face's_outermost_heavy_atom_ang": 0.1, "binding_energy_eV": {"r²SCAN": 279.8, "RPBE": 279.81, "PBEsol": 279.83}, "shifts": [{"from": "the substrate's own line", "eV": {"r²SCAN": -0.2, "RPBE": -0.18, "PBEsol": -0.17}, "initial-state_part_in_r²SCAN_eV": -0.14, "final-state_part_in_r²SCAN_eV": -0.06}], "in_r²SCAN": {"bader_charge_without_and_with_the_hole_e": [0.15, -0.15], "correction_for_the_hole's_images_already_included_eV": 0.0}}, {"line": "Ru 3d5/2", "atom": "Ru4", "which_is": "surface Ru bonded to 2 H and 9 Ru", "atoms_like_it_with_itself": 1, "bond_lengths_ang": {"H": [1.84, 1.88], "Ru": "2.59 to 2.74"}, "height_over_the_clean_face's_outermost_heavy_atom_ang": 0.0, "binding_energy_eV": {"r²SCAN": 279.75, "RPBE": 279.76, "PBEsol": 279.76}, "shifts": [{"from": "the substrate's own line", "eV": {"r²SCAN": -0.25, "RPBE": -0.23, "PBEsol": -0.24}, "initial-state_part_in_r²SCAN_eV": -0.19, "final-state_part_in_r²SCAN_eV": -0.06}], "in_r²SCAN": {"bader_charge_without_and_with_the_hole_e": [0.1, -0.2], "correction_for_the_hole's_images_already_included_eV": 0.0}}, {"line": "Ru 3d5/2", "atom": "Ru5", "which_is": "surface Ru bonded to 9 Ru, and to Cl of the species", "atoms_like_it_with_itself": 5, "bond_lengths_ang": {"Ru": "2.57 to 2.73", "species Cl": [2.47]}, "height_over_the_clean_face's_outermost_heavy_atom_ang": 0.0, "binding_energy_eV": {"r²SCAN": 279.72, "RPBE": 279.74, "PBEsol": 279.76}, "shifts": [{"from": "the substrate's own line", "eV": {"r²SCAN": -0.27, "RPBE": -0.26, "PBEsol": -0.24}, "initial-state_part_in_r²SCAN_eV": -0.22, "final-state_part_in_r²SCAN_eV": -0.05}], "in_r²SCAN": {"bader_charge_without_and_with_the_hole_e": [0.08, -0.2], "range_of_the_like_atoms'_initial-state_shifts_from_this_one_eV": [-0.07, 0.05], "correction_for_the_hole's_images_already_included_eV": 0.0}}, {"line": "Ru 3d5/2", "atom": "Ru6", "which_is": "surface Ru bonded to 9 Ru, and to Si of the species", "atoms_like_it_with_itself": 3, "bond_lengths_ang": {"Ru": "2.58 to 2.89", "species Si": [2.34]}, "height_over_the_clean_face's_outermost_heavy_atom_ang": 0.0, "binding_energy_eV": {"r²SCAN": 279.63, "RPBE": 279.63, "PBEsol": 279.63}, "shifts": [{"from": "the substrate's own line", "eV": {"r²SCAN": -0.37, "RPBE": -0.37, "PBEsol": -0.37}, "initial-state_part_in_r²SCAN_eV": -0.35, "final-state_part_in_r²SCAN_eV": -0.02}], "in_r²SCAN": {"bader_charge_without_and_with_the_hole_e": [-0.25, -0.5], "range_of_the_like_atoms'_initial-state_shifts_from_this_one_eV": [-0.05, 0.03], "correction_for_the_hole's_images_already_included_eV": 0.0}}], "agreement_of_the_functionals": {"shifts_whose_sign_they_agree_on": 6, "shifts_whose_sign_they_disagree_on": 0, "their_mean_span": "0.15 eV, or 10% of the shifts' mean size"}, "clean_face's_top_atoms'_binding_energies_in_r²SCAN_eV": ["Ru bonded to 9 Ru, 0.0 Å deep: 279.65", "Ru bonded to 12 Ru, 2.0 Å deep: 280.16"], "structure": {"about": "In Å, with z along the outward normal. The atoms with lines are numbered, and the rest of the species and the slab's nearest atoms follow.", "cell_ang": [[10.788, 0.0, 0.0], [-5.394, 9.343, 0.0], [0.0, 0.0, 19.0]], "atoms": ["Si1 0.00 0.00 0.00", "Cl2 4.07 0.90 0.26", "Ru3 4.06 -0.76 -1.63", "Ru4 5.43 -3.14 -1.65", "Ru5 6.79 3.90 -1.67", "Ru6 0.03 1.67 -1.64", "Cl 5.43 4.64 0.26", "H 5.43 -1.60 -0.65", "H 6.78 -3.92 -0.60", "Ru -1.42 -0.83 -1.66", "Ru 1.45 -0.84 -1.65", "Ru 2.75 1.57 -1.70", "Ru 5.43 1.54 -1.69", "Ru 4.09 3.92 -1.69", "Ru 5.44 6.21 -1.68", "Ru 6.79 2.34 -3.72", "Ru -1.31 2.33 -3.74", "Ru 8.13 4.67 -3.73", "Ru 1.37 3.89 -1.67", "Ru 1.38 2.33 -3.75", "Ru 5.44 -4.68 -3.74", "Ru -1.31 3.89 -1.69", "Ru 4.08 -2.33 -3.73", "Ru 6.78 -2.33 -3.72", "Ru 5.44 4.67 -3.76", "Ru 2.73 0.01 -3.75", "Ru 5.43 0.00 -3.73", "Ru 0.04 0.00 -3.73", "Ru 2.75 -3.10 -1.69", "Ru -2.66 1.56 -1.69", "Ru 8.12 -3.09 -1.68"]}, "run_times": ["the ground state of a slab in VASP, in PBEsol and then RPBE and then r²SCAN (69 atoms): 955 s on 16 vCPUs (AMD EPYC).", "a core hole of a slab in VASP, in PBEsol and then RPBE and then r²SCAN, 6 runs (69 atoms): 1,016 to 2,462 s each on 16 vCPUs (AMD EPYC)."]}